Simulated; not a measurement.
{"formula": "PtI4", "space_group": "Pbca", "property": "Bader charges", "method": {"name": "r²SCAN+rVV10, with Bader's analysis of the density", "program": "our DFT code", "known_error": "In our tests on over 100 crystals, our DFT code's and VASP's mean charges of an element differed by 0.01 e in the median, and by about 0.3 e at most, in perchlorates, where our DFT code's match a calculation with all the electrons."}, "notes": ["Sites are numbered by element in the order of the structure's list, and are given only where an element's atoms differ by 0.05 e or more.", "A Bader charge is not an oxidation state: in a salt it's usually smaller, and in an alloy it also counts how the atoms share the space.", "Our own script averages the atoms' charges, and gives any maximum of the density on a bond between two like atoms of a non-metal or metalloid to those atoms.", "The values leave out spin–orbit coupling.", "The remaining notes are on the crystal's structure and ground state.", "With spin–orbit coupling a gap in r²SCAN+rVV10 is usually too narrow, so it needn't be nearer the real one than the gap without."], "caution": "The crystal's structure or ground state is in some doubt; see the notes after the results.", "values": {"mean_charges_e": {"Pt": 0.08, "I": -0.02}, "charges_of_unlike_sites_e": {"I1": -0.08, "I2": 0.08, "I3": 0.02, "I4": -0.09}, "mean_basin_volumes_Å3": {"Pt": 18.9, "I": 38.9}}, "structure": {"cell": {"a": 6.896, "b": 12.919, "c": 15.662}, "sites": [["Pt", "8c", 0.0905, 0.1675, 0.1886], ["I", "8c", 0.0634, 0.7107, 0.9327], ["I", "8c", 0.0875, 0.717, 0.6916], ["I", "8c", 0.2261, 0.55, 0.3165], ["I", "8c", 0.252, 0.545, 0.0709]], "relaxed_in": "r²SCAN+rVV10", "starting_structure": "a measured one from the Crystallography Open Database"}, "ground_state": {"method": "r²SCAN+rVV10", "program": "our DFT code", "energy_above_hull_meV_per_atom": 0, "magnetic_order": "none"}, "notes_on_the_results": {"notes": ["The remaining notes are on the crystal's structure and ground state.", "Learned potentials relaxed some other structures of this formula and put them higher, and DFT didn't calculate them, so one may still be lower.", "The ground state's band edges weren't searched for again with spin–orbit coupling, so its gap with that may be too wide.", "In our tests on compounds of Rh, Ir, Pd, Pt or Au with oxygen or a halogen, so narrow a gap in r²SCAN+rVV10 was typically 45 to 65% narrower than HSE06's, which may itself be too wide."]}, "run_times": {"this_property": ["Our DFT code, r²SCAN+rVV10 single point with Bader charges (40 atoms, 36 k-points): 2.2 min on 16 vCPUs (Intel Xeon)."]}}